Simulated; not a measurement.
{"formula": "Ra2GdUO6", "space_group": "Fm-3m", "property": "electric field gradients and quadrupole couplings", "method": {"name": "r²SCAN+U (U = 1 eV on uranium)", "program": "dft", "known_error": "In our tests on 74 crystals, none a known magnet or with a U, 83 quadrupole couplings lay typically 10% from the measured ones, but small ones can be far off, and in four salts with nearly degenerate d orbitals Fe's Mössbauer splittings were mostly 1.6 to 3 times too large."}, "notes": ["The gradients are for atoms at rest. Vzz is the tensor's principal value of largest size. A coupling is the size of eQVzz/h, for the isotope's tabulated quadrupole moment Q (Stone, IAEA, INDC(NDS)-0833, 2021).", "Spin–orbit coupling is left out, which can move the gradients at and beside Gd and U. In our tests it moved some heavy elements' by next to nothing, and Bi's in Bi₂Se₃ by over half.", "The gradients are those of the magnetic state, whose order, uneven filling of the orbitals or slight distortion can give a site a gradient or an asymmetry that the structure's symmetry forbids. Where it makes a site's atoms differ, the largest is given. An NQR line leaves out the hyperfine field of that order, which would split it.", "The remaining notes are on the crystal's structure and ground state.", "Nearly all the compounds of Ra from which the hull is built are copies of like elements' compounds, so a missing competing phase is likelier than usual.", "The ground state's moments on uranium are the spins alone, without the orbital moments that spin–orbit coupling brings. The real moments on uranium, and their order, may be quite different, or they may vanish.", "In our tests on UO₂, CeO₂ and CeF₃, the gap in r²SCAN+U was about 1 to 3 eV too narrow (against the measured gaps in Chen and Kaltsoyannis, J. Phys. Chem. C 126, 11426, 2022; Lukens et al., Chemical Science, 2023; and Itoh et al., Journal of Luminescence, 2009).", "With spin–orbit coupling a gap in r²SCAN+U is usually too narrow, so it needn't be nearer the real one than the gap without.", "r²SCAN+U can choose the wrong magnetic order, or give one to a crystal that really has none."], "caution": "The crystal's structure or ground state is in some doubt; see the notes after the results.", "values": {"sites": {"Ra": {"Vzz_1e21_V_per_m2": 0.0}, "Gd": {"Vzz_1e21_V_per_m2": 0.0}, "U": {"Vzz_1e21_V_per_m2": 0.0}, "O": {"Vzz_1e21_V_per_m2": -1.43, "asymmetry": 0.0, "Vzz_axis": "along ⟨100⟩ (along its bonds to Gd and U)", "isotope": "17O", "quadrupole_coupling_size_MHz": 0.888, "highest_NQR_line_MHz": 0.266}}}, "structure": {"cell": {"a": 8.876}, "sites": [["Ra", "8c", 0.25, 0.25, 0.25], ["Gd", "4a", 0, 0, 0], ["U", "4b", 0.5, 0.5, 0.5], ["O", "24e", 0.2572, 0, 0]], "relaxed_in": "r²SCAN+U (U = 1 eV on uranium)", "starting_structure": "a guess, made by putting other elements into another crystal's structure, with its cell estimated from like compounds, by learned potentials and a fit to DFT's volumes"}, "ground_state": {"method": "r²SCAN+U", "program": "dft", "energy_above_hull_meV_per_atom": 0, "magnetic_order": "antiferromagnetic", "kind_of_order_is_decided_in_this_method": false}, "notes_on_the_results": {"notes": ["Among the atoms of O, Vzz lies along 3 different directions.", "By Löwdin's projections, O's p orbital along the axis of Vzz holds 1.60 electrons, and the two across it 1.64 each on average. These counts move charge from anions to cations, so they compare only between sites with like neighbours, and to about 0.03 electron. In our tests an imbalance of under 0.2 electron followed the gradient poorly.", "The remaining notes are on the crystal's structure and ground state.", "The magnetic order is undecided, since the lowest states are too close to rank with confidence.", "The electrons with a U may settle in several states, and this is the lowest that a search found in this cell."]}, "run_times": {"this_property": ["r²SCAN+U single point with electric field gradients (20 atoms, 108 k-points, spin-polarised): 50 s on 16 vCPUs (Intel Xeon).", "r²SCAN+U single point (20 atoms, 108 k-points, spin-polarised): 22 s on 16 vCPUs (AMD EPYC).", "Together these used 19 vCPU-minutes."]}}